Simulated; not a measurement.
{"film": "amorphous In–Ga–Zn oxide (In:Ga:Zn = 3:2:1)", "defect": "one H in an oxygen vacancy", "method": "Plane-wave PAW DFT in VASP 6.6.1, with the potentials In_d, Ga_d_GW, Zn, O and H, at 450 eV, in a periodic amorphous cell of about 72 metal atoms, made self-consistent at the one k-point (¼, ¼, ¼). Each run begins with a rough one in PBEsol, which in a charged cell gives a BRMIX warning, as it starts from neutral atoms. Every run is a single point at a structure that r²SCAN relaxed in our DFT code, in a cell that a learned potential had quenched. A defect's structure is a minimum from a search about one site. It needn't be the lowest there, nor its charge the stable one. The cell has one defect for about 100 O, and a uniform background cancels any charge. Its O are matched to the perfect film's by the least movement, which also names any vacant site, and a distance from the defect is from the nearest of that site and its H. r²SCAN and LAK are meta-GGAs, and HSE06 is a screened hybrid. A shift is a core electron's binding energy, as XPS sees it, less its element's mean in the perfect cell. An initial-state shift has no hole, and is that of the depth of r²SCAN's 1s level, for the metals too. A shift with the hole comes from the cost in total energy of taking an electron from one atom's O 1s, In 3d, Ga 2p or Zn 2p shell and out of the cell, while the valence electrons relax, without spin, and the atoms and the other core electrons are held. That cost less the 1s level's depth is set against its mean over eight O, or two atoms of that metal, drawn at random from the perfect cell, and the difference is added to the initial-state shift. A defect's cell is aligned with the perfect one on the levels of the half of the atoms that lie furthest from the defect. The atoms described are any hydroxyl's O, the nearest metal to any H on metal and, where electrons are trapped, the nearby metal or pair of metals whose spheres gain most s electrons in r²SCAN. Beside an H, those must also match the metals that hold the electrons in our DFT code. If that leaves no O or no metal, the most changed one is added, which is that within 4 Å whose 1s level the defect moves most, up or down. In, Ga and Zn count as bonded to O within 2.65, 2.35 and 2.5 Å, and to H within 2.45, 2.2 and 2.25, and H to O within 1.3.", "film's_making": "The film is modelled by 8 cubic, periodic and stoichiometric cells of 174 atoms, with no surface and no hydrogen of their own. A learned potential cooled each from a melt, at 10 K/ps from 1,900 to 700 K, at no pressure. r²SCAN relaxed the cells to zero pressure, though a cube keeps a shear stress of about 1 GPa, and aged them: it put a vacancy (neutral, and +2) or a proton at each O, or a hydride beside each metal atom, relaxed, undid that and relaxed again, and kept any form that was over 0.04 eV lower with no O–O or metal–metal bond. A wider search can still find lower ones. A sputtered or ALD film isn't made so, and its structure may differ.", "known_errors": "An initial-state shift can have the wrong sign beside a defect: in our first 450 or so defects, r²SCAN's hole added 0.4 to 1.0 eV at a hydroxyl, and took 0.3 to 1.0 eV from a metal with trapped electrons, 0.2 ± 0.1 from a hydride's metal and 0.1 ± 0.2 from an O beside a vacancy. Beside a charged defect that was alone, with no free carriers, the shifts would be roughly 0.2 eV higher for each positive charge and lower for each negative one, which can be 100% of them, and that isn't added. The few drawn atoms leave the zero of the shifts with a hole unsure by about 0.04 eV, or 8% of a shift of 0.5 eV. In five defects' cells, a cutoff of 600 eV or four k-points moved r²SCAN's shifts by at most 0.01 eV, or 2% of their mean size. Between gases, such shifts were within about 5% of those of PySCF with all electrons, though each metal had only two or three gases. No larger cell was tried, and no second code has repeated a film.", "lab_check": "Against hydroxyls' measured O 1s shifts in eight crystalline hydroxides and oxyhydroxides, r²SCAN's were 14% (0.16 eV) off on average, mostly too small, which passes our bar of 25%. LAK's and HSE06's were 12% off. In amorphous InGaZnO₄, ZnGa₂O₄ and ZnAl₂O₄, seven separations of O 1s from a metal's line, less the same in that metal's own oxide, were 92% (0.23 eV) off in r²SCAN, which misses that bar, though the sources themselves scatter by 0.1 to 0.3 eV. The shifts of metal–metal bonds in GaSe and InSe had the right sign and were 33% too small, but are too few for a test. No shift at a vacancy or a hydride was checked.", "series": "XPS shifts: single H atoms in oxygen vacancies in amorphous In–Ga–Zn oxide (In:Ga:Zn = 3:2:1)", "cell": {"name": "cell 1, site 154", "atoms_with_no_defect": "In36 Ga24 Zn12 O102", "side_Å": 13.07, "film's_density_g/cm³": 6.15}, "charge": "+1", "hydrogen_is": "H on metal", "metals_about_the_vacant_site_in_the_perfect_film": "In3Ga", "atoms_within_4_Å_of_the_defect_or_described_below,_by_their_numbers_in_this_cell,_xyz_in_Å": "the vacant site: -0.04 0.06 -0.20; H 173: 0.00 0.00 0.00; In 8: 1.81 -0.18 0.34; In 30: -0.87 -1.80 0.71; O 142: -1.69 0.72 -2.01; In 31: -0.46 -0.80 -2.59; O 76: 1.21 -2.29 0.68; Ga 50: -1.49 2.22 -1.00; O 83: -2.54 -0.59 1.08; O 166: -1.06 -2.31 -1.35; O 78: 2.54 1.18 -1.15; O 101: 2.04 0.28 2.28; O 130: -0.03 3.22 -0.66; O 131: 1.57 -0.99 -2.83; O 163: -2.11 2.47 0.80; O 140: -0.26 -2.15 2.99; In 2: -2.59 1.05 2.41; O 132: 3.48 -1.29 -0.56; Ga 55: 3.22 -0.22 -2.15; Zn 61: 0.95 1.15 3.58; O 120: -0.95 0.44 3.75", "atoms": [{"line": "O 1s of atom 142", "is": "the most changed O within 4 Å", "neighbours_(and_how_many_O_each_metal_has)": "Ga at 1.82 Å (4 O), In at 2.04 Å (4 O), In at 2.18 Å (5 O)", "from_the_defect_Å": 2.54, "in_the_perfect_film": "Ga at 1.85 Å (4 O), In at 2.06 Å (5 O), In at 2.12 Å (5 O)", "moved_from_there_Å": 0.26, "initial-state_shift_in_r²SCAN_eV": 0.41, "of_which_the_change_from_the_perfect_film_eV": 0.29, "shift_with_the_hole_eV": {"r²SCAN": 0.51, "LAK": 0.54, "HSE06": 0.54}}, {"line": "In 3d of atom 8", "is": "the nearest metal to an H on metal", "neighbours": "O at 2.01, 2.14, 2.20 and 2.22 Å; H at 1.85 Å; nearest metal Ga at 2.86 Å", "from_the_defect_Å": 1.85, "in_the_perfect_film": "O at 2.00, 2.09, 2.15, 2.17 and 2.20 Å; nearest metal Ga at 2.82 Å", "moved_from_there_Å": 0.14, "initial-state_shift_in_r²SCAN_eV": 0.26, "of_which_the_change_from_the_perfect_film_eV": 0.23, "shift_with_the_hole_eV": {"r²SCAN": 0.15, "LAK": 0.14, "HSE06": 0.13}}], "other_atoms_within_4_Å": {"columns": "the atom (and its neighbours), its distance from the defect in Å, its initial-state shift in r²SCAN, and the change in that from the perfect film, in eV", "rows": ["In 30 (5 O and 1 H, was 6 O) 2.12 0.12 0.23", "In 31 (4 O, was 5 O) 2.58 0.56 0.23", "O 76 (In3Zn) 2.67 -0.09 -0.04", "Ga 50 (4 O) 2.73 0.14 0.17", "O 83 (In3) 2.83 -0.18 0.14", "O 166 (In2Ga) 2.83 0.08 0.14", "O 78 (In3Ga) 2.97 -0.27 -0.03", "O 101 (InGaZn) 3.07 -0.08 -0.14", "O 130 (In2Ga) 3.19 -0.20 0.08", "O 131 (In2Ga) 3.26 0.45 0.00", "O 163 (In3Ga) 3.33 0.19 -0.23", "O 140 (In2Ga2) 3.69 0.39 -0.03", "In 2 (6 O) 3.69 0.05 0.04", "O 132 (In2GaZn) 3.76 0.34 -0.05", "Ga 55 (4 O) 3.81 0.13 0.00", "Zn 61 (5 O) 3.88 -0.14 -0.07", "O 120 (In2GaZn) 3.89 -0.32 -0.01"]}, "initial-state_shifts_in_r²SCAN_of_the_cell's_101_O": {"mean_change_from_the_perfect_film_of_the_12_within_4_Å_eV": 0.01, "greatest_eV": {"here": 1.06, "at_the_same_sites_in_the_perfect_film": 1.12}, "number_over_+0.8_eV": {"here": 2, "at_the_same_sites_in_the_perfect_film": 1}}, "rough_addition_to_the_shifts_beside_the_defect_if_it_were_alone,_with_no_background_or_free_carriers,_as_a_point_charge_in_the_film's_calculated_static_permittivity_eV": 0.18, "mean_seconds_for_one_hole_on_16_vCPUs,_with_the_last_two_starting_from_r²SCAN's_orbitals": {"the start in PBEsol": 229, "r²SCAN": 326, "LAK": 420, "HSE06": 2592}, "run_times": ["r²SCAN ground state, with core levels and field gradients, in VASP, 2 runs (174 atoms): 683 to 734 s each on 16 vCPUs (AMD EPYC, Intel Xeon).", "single points with a core hole in r²SCAN, then LAK, then HSE06, in VASP, 2 runs (174 atoms): 3,362 to 3,777 s each on 16 vCPUs (AMD EPYC, Intel Xeon).", "LAK ground state, with core levels and field gradients, in VASP (174 atoms): 680 s on 16 vCPUs (Intel Xeon).", "HSE06 ground state, with core levels and field gradients, in VASP (174 atoms): 3,009 s on 16 vCPUs (Intel Xeon)."]}